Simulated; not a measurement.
{"formula": "Li3Ni5OF11", "space_group": "P1", "property": "relaxed structure and formation energy", "method": {"name": "r²SCAN+U (U = 2.4 eV on Ni)", "program": "dft", "known_error": "On oxides and halides with a U in our tests, it missed measured formation enthalpies by 0.03 eV per atom and volumes by 1% on average. Its competing phases and elements may have used any of our builds. Put on one zero, their energies agreed within 0.13 meV per atom in nine of ten, but about one magnetic run in fifty ended in another state."}, "notes": ["A learned potential took the relaxation's first steps, and DFT finished it. No distortion of lower symmetry was looked for, except any that an order of spins or orbitals brings, so the crystal may be unstable against one.", "The hull is built from a list of measured and predicted phases of these elements, in the same method. Most of those were relaxed by a learned potential and then loosely by DFT, which in a few left the potential's cell as it was.", "The energies of the metals with a U, and of O₂, F₂ and Cl₂, each have a shift that is fitted to measured formation enthalpies.", "In our tests on fluorides of Cr and Co, the method favoured the metal's higher valence by about 0.2 eV per metal atom, which bears on the energy above the hull.", "A label such as Li1 counts that element's sites, in the structure's order.", "The formation energy is relative to bcc Li, Ni's fitted energy, O₂'s fitted energy and F₂'s fitted energy.", "In our tests on five chlorides and bromides, the gap in r²SCAN with a U was up to 1.5 eV too narrow. We have tested no fluoride, whose gap may be several eV too narrow.", "r²SCAN+U can choose the wrong magnetic order, or give one to a crystal that really has none."], "structure": {"cell": {"a": 5.087, "b": 5.441, "c": 8.806, "alpha": 74.52, "beta": 89.56, "gamma": 62.64}, "sites": [["Li", "1a", 0, 0, 0], ["Li", "1a", 0.0732, 0.86, 0.3599], ["Li", "1a", 0.5852, 0.8403, 0.8704], ["Ni", "1a", 0.2773, 0.4542, 0.7557], ["Ni", "1a", 0.3008, 0.3999, 0.0966], ["Ni", "1a", 0.5367, 0.9755, 0.4992], ["Ni", "1a", 0.7668, 0.4401, 0.2615], ["Ni", "1a", 0.8144, 0.3589, 0.5971], ["O", "1a", 0.7769, 0.1631, 0.4554], ["F", "1a", 0.2373, 0.1701, 0.2979], ["F", "1a", 0.2558, 0.1821, 0.9548], ["F", "1a", 0.2653, 0.1738, 0.6468], ["F", "1a", 0.3121, 0.6766, 0.8933], ["F", "1a", 0.3179, 0.6771, 0.204], ["F", "1a", 0.3676, 0.6717, 0.5565], ["F", "1a", 0.7193, 0.1712, 0.8034], ["F", "1a", 0.7444, 0.1855, 0.1363], ["F", "1a", 0.8289, 0.6644, 0.3983], ["F", "1a", 0.8274, 0.6591, 0.7087], ["F", "1a", 0.8568, 0.6615, 0.0602]], "relaxed_in": "r²SCAN+U (U = 2.4 eV on Ni)", "before_relaxation": {"source": "a calculated one from the Alexandria database", "space_group": "P1", "cell": {"a": 5.153, "b": 5.491, "c": 8.926, "alpha": 74.25, "beta": 89.44, "gamma": 62.67}, "sites": [["Li", "1a", 0, 0, 0], ["Li", "1a", 0.0739, 0.8611, 0.3591], ["Li", "1a", 0.5869, 0.8401, 0.8692], ["Ni", "1a", 0.2771, 0.456, 0.7551], ["Ni", "1a", 0.3015, 0.3994, 0.0966], ["Ni", "1a", 0.5362, 0.9785, 0.4985], ["Ni", "1a", 0.7647, 0.443, 0.2614], ["Ni", "1a", 0.8157, 0.3573, 0.5965], ["O", "1a", 0.7746, 0.1662, 0.4548], ["F", "1a", 0.2366, 0.1712, 0.2981], ["F", "1a", 0.2574, 0.1836, 0.9547], ["F", "1a", 0.2648, 0.1757, 0.646], ["F", "1a", 0.3109, 0.6768, 0.8927], ["F", "1a", 0.3179, 0.6786, 0.2022], ["F", "1a", 0.369, 0.6733, 0.557], ["F", "1a", 0.7183, 0.1721, 0.802], ["F", "1a", 0.7426, 0.1885, 0.1367], ["F", "1a", 0.8262, 0.6662, 0.3978], ["F", "1a", 0.8294, 0.6579, 0.7074], ["F", "1a", 0.859, 0.6611, 0.0612]]}}, "values": {"formation_energy_eV_per_atom": -2.398, "energy_above_hull_meV_per_atom": 65, "band_gap_eV": 3.16, "gap_is_direct": false, "least_direct_gap_eV": 3.24, "density_g_per_cm3": 4.33, "volume_Å3_per_atom": 10.34, "magnetic_order": "ferrimagnetic", "kind_of_order_is_decided_in_this_method": true, "net_moment_μB_per_formula_unit": 6.0, "dimensions_of_bonding": 3, "is_polar": true, "nearest_neighbours_Å": {"Li–F": 1.89, "Ni–O": 1.9, "Ni–F": 1.99}, "neighbours": {"Li1 and Li3": "6 F at 1.89 to 2.29 Å [LiF₆ octahedron, uneven bonds, angles 75 to 108°]", "Li2": "5 F at 1.95 to 2.30 Å and 1 O at 2.03 Å [LiF₅O octahedron, uneven bonds, angles 80 to 104°]", "Ni1 and Ni2": "6 F at 1.99 to 2.03 Å [NiF₆ octahedron, angles 83 to 99°]", "Ni3, Ni4 and Ni5": "1 O at 1.90 to 1.94 Å and 5 F at 2.01 to 2.14 Å [NiOF₅ octahedron, uneven bonds, angles 77 to 104°]", "O": "3 Ni (2 at 1.90 and 1 at 1.94 Å) and 1 Li at 2.03 Å", "F1 and F3": "3 Ni at 2.00 to 2.13 Å and 1 Li at 2.15 to 2.29 Å", "F2, F5 and F7": "2 Li at 1.95 to 2.16 Å and 2 Ni at 2.01 to 2.02 Å", "F4, F8 and F11": "2 Li (1 at 1.89 to 1.95 and 1 at 2.19 to 2.30 Å) and 2 Ni at 1.99 to 2.04 Å", "F6 and F9": "1 Li at 1.95 to 1.99 Å and 3 Ni at 2.02 to 2.14 Å", "F10": "3 Ni (1 at 2.02 and 2 at 2.14 Å) and 1 Li at 2.03 Å"}, "shortest_distances_of_other_pairs_Å": {"Li–Ni": 2.68, "Ni–Ni": 2.85, "Li–Li": 2.96}, "lowest_mixture_of_other_formulas": [{"formula": "NiF2", "space_group": "P4_2/mnm", "share_of_atoms": 0.6, "formation_energy_eV_per_atom": -2.309, "structure_is_from": "the Materials Project"}, {"formula": "LiF", "space_group": "Fm-3m", "share_of_atoms": 0.3, "formation_energy_eV_per_atom": -3.182, "structure_is_from": "the Materials Project"}, {"formula": "NiO", "space_group": "Fm-3m", "share_of_atoms": 0.1, "formation_energy_eV_per_atom": -1.234, "structure_is_from": "the Materials Project"}], "energy_above_that_mixture_meV_per_atom": 65}, "notes_on_the_results": {"notes": ["Through its 6 F, Li1 shares a face with 1 Ni, edges with 3 Li, and corners with 9 Ni. Through its 1 O and 5 F, Li2 shares a face with 1 Ni, edges with 1 Li and 2 Ni, and corners with 9 Ni. Through its 6 F, Li3 shares a face with 1 Ni, edges with 2 Li and 1 Ni, and corners with 9 Ni. Through its 0 to 1 O and 5 to 6 F, each Ni shares faces with 0 to 1 Li and 0 to 1 Ni, edges with 0 to 3 Li and 0 to 3 Ni, and corners with 0 to 8 Li and 1 to 9 Ni (Ni–F/O–Ni 119 to 136°).", "Another structure of this formula, one from the Materials Project in space group P1 too, lies 4 meV per atom below the crystal, which counts as a tie, and has nearly the same volume.", "Occupations of the d shells' natural orbitals, out of 1 for each spin, with U = 2.4 eV on Ni: Ni1, majority 1.00 × 5 and minority 1.00 × 3, 0.10 × 2; Ni2, majority 1.00 × 5 and minority 1.00 × 3, 0.11, 0.10; Ni3, majority 1.00 × 4, 0.99 and minority 1.00 × 3, 0.15, 0.08; Ni4, majority 1.00 × 4, 0.99 and minority 1.00 × 3, 0.16, 0.09. Other sites are left out.", "The band gap is indirect, from the zone-boundary point k = (0, 0, 0.5) to the zone-boundary point k = (0.5, 0, 0). Both edges of the gap belong to the minority spin. The least direct gap within one spin lies at Γ. Here k is in the reciprocal axes of the conventional cell."]}, "run_times": {"relaxation_and_ground_state": ["The learned potential PET-OMat, first guess at the structure, which DFT may not use (20 atoms): 10 s on 4 vCPUs (AMD EPYC).", "r²SCAN+U single point, 28 runs (spin-polarised): from 7 s (40 atoms, 16 k-points, light settings) to 1.7 min (40 atoms, 96 k-points) on 16 vCPUs, summing to 8.7 min.", "r²SCAN+U single point, 17 runs (20 atoms, 32 k-points, light settings): from 12 s to 33 s (spin-polarised) on 4 vCPUs, summing to 5.0 min.", "r²SCAN+U relaxation (20 atoms, 60 k-points, spin-polarised, 5 steps): 35 s on 16 vCPUs (Intel Xeon).", "r²SCAN+U single point with band energies, 2 runs (20 atoms, 192 k-points, spin-polarised): 41 s (bands at 132 k-points) and 53 s (bands at 21 k-points) on 16 vCPUs.", "Together these used 3.2 vCPU-hours."]}}